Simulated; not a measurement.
{"formula": "C14H12Cl2N2O2Os", "space_group": "C2/c", "property": "effective masses", "method": {"name": "r²SCAN+rVV10 without spin–orbit coupling or phonons, as the bare bands' conductivity masses, averaged over each edge's carriers at 300 K", "program": "The DFT code and BoltzTraP2 26.3.1"}, "notes": ["A carrier's mass is the harmonic mean over directions.", "The distance to the next band is the least at one k-point, among the states within 0.1 eV of the edge.", "A density-of-states mass gives the effective density of states at 300 K, and can lie under the conductivity mass where a band isn't parabolic.", "Spin–orbit coupling on its heavy atoms can change the masses markedly.", "Values are capped at 50 mₑ. A heavier mass is only rough, and the interpolation's noise can make it far too light.", "Coordinates of k are in the reciprocal axes of the conventional cell.", "The remaining notes are on the crystal's structure and ground state.", "In a crystal of molecules, the gap in r²SCAN+rVV10 was typically 35 to 45% narrower than by G₀W₀ in our tests.", "With spin–orbit coupling a gap in r²SCAN+rVV10 is usually too narrow, so it needn't be nearer the real one than the gap without."], "caution": "Some of these results are doubtful; see the notes after them.", "structure": {"cell": {"a": 6.334, "b": 17.834, "c": 13.154, "beta": 100.94}, "sites": [["N", "8f", 0.2044, 0.0155, 0.2967], ["H", "8f", 0.0177, 0.4267, 0.6403], ["H", "8f", 0.0307, 0.2674, 0.102], ["H", "8f", 0.0463, 0.314, 0.987], ["H", "8f", 0.1225, 0.1696, 0.8161], ["H", "8f", 0.1812, 0.4625, 0.435], ["H", "8f", 0.1898, 0.3235, 0.4606], ["Os", "4e", 0, 0.1095, 0.25], ["C", "8f", 0.0177, 0.4559, 0.3928], ["C", "8f", 0.0151, 0.319, 0.4409], ["C", "8f", 0.0846, 0.3864, 0.1157], ["C", "8f", 0.0933, 0.4813, 0.65], ["C", "8f", 0.1084, 0.0525, 0.7812], ["C", "8f", 0.206, 0.1834, 0.2889], ["C", "8f", 0.2085, 0.1169, 0.8251], ["O", "8f", 0.1638, 0.2713, 0.6875], ["Cl", "8f", 0.081, 0.0994, 0.0785]], "relaxed_in": "r²SCAN+rVV10", "starting_structure": "a measured one from the Crystallography Open Database"}, "values": {"electron_mass_mₑ": 2.4, "electron_masses_by_direction_mₑ": {"at 28° from [101]": 0.85, "at 11° from [10−1]": 13, "along b": "over 50"}, "electron_density_of_states_mass_mₑ": 6.6, "effective_density_of_conduction_states_at_300_K_per_cm3": 4.3e+20, "conduction_bottom_at": "zone-boundary point k = (0.5, 0.5, 0)", "distance_to_the_next_conduction_band_eV": 0.03, "hole_mass_mₑ": "over 50", "hole_masses_by_direction_mₑ": {"at 15° from [10−1]": 35, "at 24° from [101]": 48, "along b": "over 50"}, "hole_density_of_states_mass_mₑ": 22, "effective_density_of_valence_states_at_300_K_per_cm3": 2.6e+21, "valence_top_at": "zone-boundary point k = (0.5, 0.5, 0)", "distance_to_the_next_valence_band_eV": 0.0}, "ground_state": {"method": "r²SCAN+rVV10", "program": "dft", "energy_above_hull_meV_per_atom": 202, "magnetic_order": "none"}, "notes_on_the_results": {"notes": ["Electrons, whose edge lies at the zone-boundary point k = (0.5, 0.5, 0): 0.85 mₑ at 28° from [101], 13.4 at 11° from [10−1] and 160 along b, with a harmonic mean of 2.38. Their density-of-states mass, with all bands and valleys, is 6.64 mₑ. At the edge's own wavevector, the next band lies 0.24 eV higher. Among the states within 0.1 eV of the edge, that vertical distance falls to about 0.03 eV.", "Holes, whose edge lies at the zone-boundary point k = (0.5, 0.5, 0): 34.9 mₑ at 15° from [10−1], 48.4 at 24° from [101] and 800 along b, with a harmonic mean of 59. Their density-of-states mass, with all bands and valleys, is 22.1 mₑ. At the edge's own wavevector, the next band lies 0.02 eV lower. Among the states within 0.1 eV of the edge, that vertical distance falls to zero.", "With spin–orbit coupling the valence top is at Γ, so the holes' masses may differ from these.", "A check of the slopes at some points suggests that the interpolation makes the holes about 8% too heavy."], "on_the_method": {"known_error": "We have no test on crystals of molecules or on bands as narrow as its holes', whose masses depend strongly on the functional, and whose real carriers often hop as small polarons."}}, "run_times": {"this_property": ["r²SCAN+rVV10 single point with band energies, 7 runs (66 atoms, 16 k-points): from 17 s (bands at 33 k-points) to 92 s (bands at 320 k-points) on 16 vCPUs (Intel Xeon), summing to 6.1 min.", "BoltzTraP2, band interpolation and Boltzmann transport (66 atoms, 6 bands, 757 irreducible k-points): 15 s on 4 vCPUs (Intel Xeon).", "Together these used 98 vCPU-minutes."]}}